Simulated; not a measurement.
{"formula": "C16H13Br4N", "space_group": "P-1", "property": "orbital make-up of the electronic states", "method": {"name": "r²SCAN+rVV10, with Löwdin's projections of the states", "program": "our DFT code", "known_error": "In our tests on 61 crystals, our DFT code and VASP agreed within 0.05 eV on a centre and 1 point on a share nine times in ten, but another choice of orbitals often changes a share by 10 to 60% of itself, and typically moves a centre by 0.1 eV, or by 0.3 for an early metal's d and 0.7 for a metal's p."}, "notes": ["Our DFT code projects the states on free atoms' orbitals, made orthogonal by Löwdin's method, and our own script averages over energy, so counts and shares are approximate.", "A shell's centre is the mean energy of the middle 80% of its filled states, over all its element's atoms, and its marks are the means around their 10% and 90% points. Its count includes its share of the bonds, so a formally empty shell has one too.", "Energies are from the valence-band top, and states are counted down to −12 eV. A shell may have gaps between its marks, so its centre is a mean and needn't be a level. Weight in a distant band can pull a mark far out, and the centre too.", "The shares of the highest filled and the lowest empty state are means over any states that are degenerate with them. Those within 0.3 eV can differ, since a flatter band nearby can outweigh that state.", "The rest of the states lies in shells that aren't named, such as most elements' outer s, or in no orbital, as between the atoms.", "These states are calculated without spin–orbit coupling, which would split Br 4p.", "The remaining notes are on the crystal's structure and ground state.", "In a crystal of molecules, the gap in r²SCAN+rVV10 was typically 35 to 45% narrower than by G₀W₀ in our tests."], "caution": "Some of these results are doubtful; see the notes after them.", "values": {"filled_shells": {"C 2p": {"electrons_per_atom": 2.8, "centre_eV": -5.29, "lower_mark_eV": -9.5, "upper_mark_eV": -1.7}, "H 1s": {"electrons_per_atom": 0.7, "centre_eV": -5.67, "lower_mark_eV": -10.3, "upper_mark_eV": -2.9}, "N 2p": {"electrons_per_atom": 3.2, "centre_eV": -5.93, "lower_mark_eV": -10.7, "upper_mark_eV": -0.6}, "Br 4p": {"electrons_per_atom": 5.0, "centre_eV": -2.95, "lower_mark_eV": -6.0, "upper_mark_eV": -1.4}}, "shares_within_0.3_eV_of_the_valence_band_top_percent": {"C 2p": 62, "N 2p": 19, "Br 4p": 17, "H 1s": 1, "the rest": 1}, "shares_within_0.3_eV_of_the_conduction_band_bottom_percent": {"C 2p": 89, "Br 4p": 3, "H 1s": 1, "the rest": 7}, "shares_of_the_highest_filled_state_percent": {"C 2p": 61, "N 2p": 21, "Br 4p": 15, "H 1s": 1, "the rest": 1}, "shares_of_the_lowest_empty_state_percent": {"C 2p": 89, "Br 4p": 3, "H 1s": 1, "the rest": 7}}, "structure": {"cell": {"a": 8.526, "b": 9.502, "c": 11.202, "alpha": 86.84, "beta": 71.37, "gamma": 67.17}, "sites": [["C", "2i", 0.024, 0.299, 0.3671], ["C", "2i", 0.0411, 0.7557, 0.8164], ["C", "2i", 0.0493, 0.6507, 0.729], ["C", "2i", 0.0388, 0.0875, 0.1904], ["C", "2i", 0.1064, 0.1424, 0.3751], ["C", "2i", 0.1126, 0.0376, 0.2868], ["C", "2i", 0.1969, 0.0522, 0.4582], ["C", "2i", 0.231, 0.0887, 0.5631], ["C", "2i", 0.2328, 0.7509, 0.2457], ["C", "2i", 0.2559, 0.897, 0.4158], ["C", "2i", 0.3253, 0.9714, 0.6234], ["C", "2i", 0.3558, 0.7785, 0.4733], ["C", "2i", 0.3541, 0.28, 0.048], ["C", "2i", 0.3902, 0.8181, 0.5769], ["C", "2i", 0.4195, 0.6829, 0.1474], ["C", "2i", 0.4572, 0.7905, 0.0465], ["H", "2i", 0.0187, 0.381, 0.4333], ["H", "2i", 0.0446, 0.009, 0.1212], ["H", "2i", 0.1277, 0.7787, 0.2019], ["H", "2i", 0.1847, 0.2068, 0.5976], ["H", "2i", 0.2122, 0.6689, 0.3156], ["H", "2i", 0.2522, 0.3087, 1.0012], ["H", "2i", 0.3333, 0.3857, 0.0966], ["H", "2i", 0.3302, 0.2021, 0.1203], ["H", "2i", 0.3584, 0.8216, -0.0033], ["H", "2i", 0.4071, 0.6594, 0.4396], ["H", "2i", 0.4328, 0.5771, 0.1028], ["H", "2i", 0.4393, 0.8975, 0.0918], ["H", "2i", 0.4787, 0.3515, 0.8051], ["N", "2i", 0.2013, 0.8901, 0.3136], ["Br", "2i", 0.1282, 0.687, 0.9532], ["Br", "2i", 0.153, 0.4371, 0.7422], ["Br", "2i", 0.3573, 0.0254, 0.772], ["Br", "2i", 0.4685, 0.3423, 0.3471]], "relaxed_in": "r²SCAN+rVV10", "starting_structure": "a measured one from the Crystallography Open Database"}, "ground_state": {"method": "r²SCAN+rVV10", "program": "our DFT code", "energy_above_hull_meV_per_atom": 194, "magnetic_order": "none"}, "notes_on_the_results": {"notes": ["What a shell has below the lowest energy that is counted, as in the 2s bands of N, O and F, is left out, so its count can be short. That limit may run through a band here, so the marks and centres of H 1s and N 2p may depend on it."]}, "run_times": {"this_property": ["Our DFT code, r²SCAN+rVV10 single point with density of states (68 atoms, 36 k-points, 336-point k-mesh for the density of states): 5.1 min on 16 vCPUs (Intel Xeon)."]}}